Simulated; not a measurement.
{"formula": "FeNi9Zn2", "space_group": "P4/mmm", "property": "magnetic moments under pressure", "method": {"name": "r²SCAN, from cells of slightly less and more volume with the shape and atoms relaxed, at 0 K", "program": "dft", "known_error": "In our tests of r²SCAN on three strongly magnetic metals, the net moment's fall with pressure was within 12% of the measured one in two of them, but three times too small in YFe₂, and in 29 crystals whose d ln m/d ln V was 1 or more, another meta-GGA found no magnetic order in half, and typically differed by a factor of two in the rest."}, "notes": ["The remaining notes are on the crystal's structure and ground state.", "r²SCAN puts the magnetic metals Cr, Fe and Co too low in energy beside many of their compounds, so one that has been made can seem unstable, most of all where that element is among its competing phases.", "r²SCAN can give a metal moments that are too large, or that the real one lacks, and can choose the wrong order."], "structure": {"cell": {"a": 3.53, "c": 10.55}, "sites": [["Fe", "1a", 0, 0, 0], ["Ni", "1c", 0.5, 0.5, 0], ["Ni", "2e", 0, 0.5, 0.5], ["Ni", "2h", 0.5, 0.5, 0.332], ["Ni", "4i", 0, 0.5, 0.1633], ["Zn", "2g", 0, 0, 0.3332]], "relaxed_in": "r²SCAN", "starting_structure": "a calculated one from the Alexandria database"}, "values": {"log_moment_slope_with_log_volume": 0.65, "hydrostatic_bulk_modulus_GPa": 198}, "ground_state": {"method": "r²SCAN", "program": "dft", "energy_above_hull_meV_per_atom": 11, "magnetic_order": "ferromagnetic"}, "notes_on_the_results": {"notes": ["With 2% less and more volume (steps of 0.02 in ln V), and the shape and atoms relaxed, in the same magnetic order, the pressure changes by +4.15 and −3.77 GPa, which is a bulk modulus of 198 GPa. Each 1% of volume changes a by 0.33% and c by 0.34%.", "The integral of the spin density's size, which is 0.82 μB per atom, changes by −1.29% when squeezed and by +1.29% when stretched, so d ln m/d ln V is 0.65. The net moment changes by −0.082 and +0.081 μB per formula unit."]}, "run_times": {"this_property": ["r²SCAN relaxation in a fixed cell, 5 runs (12 atoms, 726 k-points, spin-polarised): from 14 s (1 step) to 62 s (3 steps) on 16 vCPUs, summing to 2.8 min."]}}